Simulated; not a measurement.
{"formula": "SrBiCoRuO6", "space_group": "Pc", "property": "magnetic ground state among collinear orders", "method": {"name": "r²SCAN+U (U = 2.3 eV on Co)", "program": "dft", "known_error": "On oxides and halides with a U in our tests, it told rightly whether a magnet has a net moment or is an antiferromagnet in 158 of 184, missed measured ordered moments by 0.3 μB on average, and gave an order to 10 of 11 that really have none. Its competing phases and elements may have used any of our builds. Put on one zero, their energies agreed within 0.13 meV per atom in nine of ten, but about one magnetic run in fifty ended in another state."}, "notes": ["The moments are spins alone, and a site's is that within a sphere whose radius is about 0.4 of its atom's shortest bond. That holds only a third to three quarters of a 4d or 5d ion's spin.", "A label such as O2 counts that element's sites, in the structure's order.", "The values with spin–orbit coupling rest on a further run, with no atom moved and the spins started along c. All the others leave it out.", "The magnetic orders were compared without spin–orbit coupling, which is strong on Ru, and can change which is lowest."], "caution": "Some of these results are doubtful; see the notes after them.", "values": {"magnetic_order": "antiferromagnetic", "kind_of_order_is_decided_in_this_method": true, "net_moment_μB_per_formula_unit": 0.0, "site_moments_μB": {"Co": [2.59, -2.59], "Ru": [1.48, -1.48], "O2": [0.03, -0.03], "O3": [0.13, -0.13], "O4": [0.1, -0.1], "O5": [0.14, -0.14], "O6": [0.23, -0.23]}, "with_spin_orbit": {"sizes_of_spin_moments_μB": {"Co": 2.59, "Ru": 1.47, "O": {"from": 0.02, "to": 0.23}}}, "without_it_on_the_same_k_points": {"sizes_of_spin_moments_μB": {"Co": 2.59, "Ru": 1.48, "O": {"from": 0.02, "to": 0.23}}}, "list_of_orders": [{"order": "the ground state's order (spins opposed in half of the Co–Ru pairs at 3.90 Å, all at 3.94 Å, 1/3 at 4.02 Å, all of the Co–Co pairs at 5.55 Å, none at 5.57 Å, none of the Ru–Ru pairs at 5.64 Å and all at 5.65 Å)", "energy_meV_per_magnetic_atom": -20}, {"order": "spins opposed in half of the Co–Ru pairs at 3.90 Å, all at 3.94 Å, 1/3 at 4.02 Å, all of the Co–Co pairs at 5.55 Å, none at 5.57 Å, all of the Ru–Ru pairs at 5.64 Å and none at 5.65 Å", "energy_meV_per_magnetic_atom": -18.3}, {"order": "spins opposed in half of the Co–Ru pairs at 3.90 Å, none at 3.94 Å, 2/3 at 4.02 Å, none of the Co–Co pairs at 5.55 Å, all at 5.57 Å, all of the Ru–Ru pairs at 5.64 Å and none at 5.65 Å", "energy_meV_per_magnetic_atom": -13.7}, {"order": "parallel spins", "energy_meV_per_magnetic_atom": 0}, {"order": "Co opposed to Ru (spins opposed in all of the Co–Ru pairs at 3.90 Å, all at 3.94 Å, all at 4.02 Å, none of the Co–Co pairs at 5.55 Å, none at 5.57 Å, none of the Ru–Ru pairs at 5.64 Å and none at 5.65 Å)", "energy_meV_per_magnetic_atom": 4.9}]}, "structure": {"cell": {"a": 5.488, "b": 5.705, "c": 9.631, "beta": 124.61}, "sites": [["Sr", "2a", 0, 0.2108, 0], ["Bi", "2a", 0.4824, 0.3166, 0.4763], ["Co", "2a", 0.2569, 0.2424, 0.7479], ["Ru", "2a", 0.7648, 0.2426, 0.2545], ["O", "2a", 0.0512, 0.4414, 0.2407], ["O", "2a", 0.0944, 0.2307, 0.4972], ["O", "2a", 0.4685, 0.2843, 0.0123], ["O", "2a", 0.5127, 0.0542, 0.2928], ["O", "2a", 0.598, 0.4825, 0.7965], ["O", "2a", 0.9224, 0.0306, 0.7154]], "relaxed_in": "r²SCAN+U (U = 2.3 eV on Co)", "starting_structure": "a calculated one from the Alexandria database"}, "ground_state": {"method": "r²SCAN+U", "program": "dft", "energy_above_hull_meV_per_atom": 7}, "notes_on_the_results": {"notes": ["By their coarse meshes of k-points, the list's energies can be several meV off.", "Spins are opposed in 2/3 of the Co–Ru pairs at 3.90 Å and in 1/3 at 4.02 Å. The pairs that O bridges at over 140° are Co–O–Ru at 3.90 Å (151 to 155°), 2/3 opposed; and Co–O–Ru at 4.02 Å (155 to 159°), 1/3 opposed.", "This is the lowest state found from 19 collinear starts. The list's distances and energies, per Co or Ru atom, are from rougher runs with fewer k-points, on the structure relaxed from parallel spins. With the two compared states relaxed and with the full k-points, this state lies 24 meV per Co or Ru atom below parallel spins. The list leaves out further states, from −13.2 up.", "The electrons with a U may settle in several states, and this is the lowest that a search found in this cell.", "The crystal has moments on Ru, which has no U, and in our tests on such compounds the gap in r²SCAN+U was typically a third of HSE06's."]}}